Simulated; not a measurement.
{"formula": "NdRu2P2", "space_group": "I4/mmm", "property": "phonon spectrum", "method": {"name": "harmonic phonons by finite displacements in r²SCAN", "program": "Our DFT code for the forces and phonopy 4.13 for the interpolation, with our own scripts for the force constants and sums", "known_error": "In our tests of r²SCAN, 11 of 136 crystals with a measured structure had an imaginary mode, and in 7 crystals whose lowest mode was at 20i to 73i cm⁻¹, VASP's lay within 9 cm⁻¹ of it."}, "notes": ["The force constants are from frozen waves at 10 distinct wavevectors, on a superlattice that is at least 11 Å across.", "The electrons are smeared by 0.15 eV, which weakens any anomaly that comes from the Fermi surface.", "The zone's boundary is listed only where a wave doubles the cell.", "In a metal an imaginary mode can depend on the functional: in our test on a compound without moments, one of about 70i cm⁻¹ in r²SCAN was a real 75 in PBEsol.", "The k-points can move a metal's low modes far: in our tests a denser mesh raised one by half in one metal, and made a large imaginary one real in another.", "The dispersion's lines are in the reciprocal axes of the conventional cell, and run from Γ up to the wave that doubles the primitive cell. A point with * is interpolated, which is least sure for the lowest branches, and can make a real mode imaginary.", "A negative frequency is an imaginary one.", "Wavevectors q are in the reciprocal axes of the conventional cell.", "Our tests of these vibrations against measurement had no crystal with a partly filled 4f shell in the core.", "The remaining notes are on the crystal's structure and ground state.", "Nd is calculated as trivalent, with its 4f electrons held in the core, so their moment and levels are left out. Its PAW file is pslibrary's, regenerated with an added f projector that was set by agreement with VASP."], "caution": "Some of these results are doubtful; see the notes after them.", "values": {"has_imaginary_modes": true, "most_imaginary_frequency_cm-1": -39, "most_imaginary_at": "q = (1/2, 0, 1/2)", "highest_frequency_cm-1": 401, "optical_frequencies_at_gamma_cm-1": [93, 93, 142, 146, 224, 224, 314, 331, 331, 357, 357, 384], "frequencies_at_zone_boundary_cm-1": {"q = (1/2, 0, 1/2)": [-39, 88, 104, 109, 123, 172, 177, 223, 225, 311, 331, 337, 346, 357, 377], "q = (0, 0, 1)": [63, 63, 69, 80, 80, 109, 163, 226, 226, 320, 320, 341, 361, 361, 369], "q = (1/2, 1/2, 0)": [65, 83, 96, 103, 115, 171, 174, 201, 203, 324, 346, 347, 348, 399, 401]}, "dispersion_cm-1": {"(ζ, 0, 0)": {"ζ = 0": [0, 0, 0, 93, 93, 142, 146, 224, 224, 314, 331, 331, 357, 357, 384], "ζ = 1/4*": [36, 69, 88, 115, 120, 131, 160, 210, 240, 313, 337, 344, 351, 352, 369], "ζ = 1/2": [43, 70, 88, 111, 128, 172, 177, 223, 226, 311, 332, 340, 345, 358, 375], "ζ = 3/4*": [38, 83, 95, 106, 108, 110, 168, 213, 242, 316, 327, 334, 353, 364, 364], "ζ = 1": [63, 63, 69, 80, 80, 109, 163, 226, 226, 320, 320, 341, 361, 361, 369]}, "(ζ, ζ, 0)": {"ζ = 0": [0, 0, 0, 93, 93, 142, 146, 224, 224, 314, 331, 331, 357, 357, 384], "ζ = 1/8*": [34, 50, 80, 88, 122, 137, 143, 224, 230, 312, 333, 344, 353, 356, 373], "ζ = 1/4": [61, 72, 91, 101, 123, 147, 180, 219, 229, 311, 337, 338, 353, 356, 385], "ζ = 3/8*": [65, 78, 100, 109, 110, 162, 198, 201, 208, 319, 340, 344, 349, 383, 400], "ζ = 1/2": [65, 83, 96, 103, 115, 171, 174, 201, 203, 324, 346, 347, 348, 399, 401]}, "(0, 0, ζ)": {"ζ = 0": [0, 0, 0, 93, 93, 142, 146, 224, 224, 314, 331, 331, 357, 357, 384], "ζ = 1/4*": [22, 22, 24, 92, 92, 138, 148, 223, 223, 316, 328, 328, 358, 358, 382], "ζ = 1/2": [41, 41, 46, 88, 88, 127, 153, 223, 223, 323, 324, 324, 360, 360, 378], "ζ = 3/4*": [56, 56, 63, 83, 83, 115, 160, 225, 225, 321, 321, 334, 361, 361, 373], "ζ = 1": [63, 63, 69, 80, 80, 109, 163, 226, 226, 320, 320, 341, 361, 361, 369]}}, "density_of_states": {"bin_width_cm-1": 25, "percent_of_modes": [1, 4, 4, 11, 13, 3, 5, 5, 9, 4, 0, 0, 7, 15, 13, 5, 0], "percent_imaginary": 0.4}, "mean_frequency_cm-1": null, "zero_point_energy_meV_per_atom": null, "vibrational_entropy_J_per_K_mol_atoms": null, "isochoric_heat_capacity_J_per_K_mol_atoms": null}, "structure": {"cell": {"a": 4.027, "c": 10.419}, "sites": [["Nd", "2a", 0, 0, 0], ["Ru", "4d", 0, 0.5, 0.25], ["P", "4e", 0, 0, 0.3611]], "relaxed_in": "r²SCAN", "starting_structure": "a calculated one from the Materials Project"}, "ground_state": {"method": "r²SCAN", "program": "our DFT code", "energy_above_hull_meV_per_atom": 0, "magnetic_order_without_4f_moments": "none"}, "notes_on_the_results": {"notes": ["The imaginary modes weren't calculated again with more k-points, although too few can make one where the bands are steep.", "There are imaginary modes at 1 of the 10 wavevectors that were calculated. The lowest calculated mode is 39i cm⁻¹ at q = (1/2, 0, 1/2). It has 69% of its kinetic energy on Ru, 17% on P and 15% on Nd. Ru moves furthest. So the crystal, as calculated, would distort at 0 K, unless zero-point motion prevents it. Heat can make such a structure stable, which harmonic phonons can't show.", "The sums over the modes don't count as values, since they need every mode to be real. With every imaginary mode, which is 0.4% of all, taken as a real one of the same size, the sums over the zone give a mean frequency of 218 cm⁻¹, a zero-point energy of 40.6 meV per atom, and at 298 K an entropy of 29.9 and a heat capacity of 22.3 J/(K·mol of atoms). The lowest gap in the spectrum runs from 243 to 309 cm⁻¹."]}, "run_times": {"this_property": ["Our DFT code, r²SCAN single point (5 atoms, 1,152 k-points): 29 s on 4 vCPUs (Intel Xeon).", "Our DFT code, r²SCAN single point, 35 runs: from 24 s (5 atoms, 1,152 k-points) to 2.8 min (20 atoms, 288 k-points) on 16 vCPUs (Intel Xeon), summing to 49 min.", "phonopy, phonon spectrum and thermal properties from given force constants (5 atoms): 2 s on 4 vCPUs (AMD EPYC).", "phonopy, phonon density of states from given force constants (5 atoms): 2 s on 4 vCPUs (AMD EPYC).", "phonopy, phonon dispersion from given force constants (5 atoms): 2 s on 4 vCPUs (AMD EPYC).", "Together these used 13 vCPU-hours."]}}